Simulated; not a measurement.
{"series": "Loss of NH2Me from Ti(NH2Me)Z4 as a neutral molecule, in the gas", "what_changes": "the ligand Z, which stays", "about": "These values are gathered from the members' own records, and the series may have further members that aren't given here. A pair of members is compared in the methods that have both. The methods disagree on it if two put it in opposite orders, each by more than any stated margin, and it's otherwise too close to tell if one is within that margin. Signs are counted likewise. A percentage is null where the mean size is within the margin. Agreement between methods doesn't show that they're right.", "quantities": [{"quantity": "the reaction's enthalpy at 298 K, in kJ/mol", "methods_and_checks": ["Single points, in Gaussian bases, on PBE0-D3(BJ) structures, with shared vibrational and spin–orbit terms. CCSD(T) is in a triple-zeta basis, with MP2's correction to quadruple zeta. A member may never have been made. The check that follows covers only the members that are marked as within it. On 25 measured binding enthalpies of neutral ligands (mostly CO on transition metals, and amines and ethers on group 13), ωB97M-V is off by a mean of 13 kJ/mol (12%), and misses the marks that were set beforehand."], "members": [{"member": "TiF4(NH2Me) (Z = F)", "ωB97M-V": 85.9, "PBE0-D3(BJ)": 83.9, "r²SCAN-D4": 87.7, "ωB97M(2)": 87.9, "CCSD(T)": 94.4}, {"member": "TiCl4(NH2Me) (Z = Cl)", "ωB97M-V": 79.0, "PBE0-D3(BJ)": 79.4, "r²SCAN-D4": 77.5, "ωB97M(2)": 80.1, "CCSD(T)": 82.3}, {"member": "Ti(NMe2)4(NH2Me) (Z = NMe2, dimethylamido)", "ωB97M-V": 23.4, "PBE0-D3(BJ)": 20.0, "r²SCAN-D4": 21.3, "ωB97M(2)": 25.5, "CCSD(T)": 28.5}, {"member": "Ti(OMe)4(NH2Me) (Z = OMe, methoxo)", "ωB97M-V": 56.6, "PBE0-D3(BJ)": 52.1, "r²SCAN-D4": 56.3, "ωB97M(2)": 59.2, "CCSD(T)": 65.6}], "agreement": {"margin": 4.0, "all methods": {"on_each_member's_sign": {"agree": 4, "disagree": 0}, "on_each_pair's_order": {"agree": 6, "disagree": 0}}, "PBE0-D3(BJ) against ωB97M-V": {"on_each_member's_sign": {"agree": 4, "disagree": 0}, "on_each_pair's_order": {"agree": 6, "disagree": 0}, "mean_difference": -2.37, "mean_absolute_difference_as_percent_of_the_mean_size": 4.2, "mean_absolute_difference_in_changes_between_members_as_percent_of_their_mean_size": 7.7}, "r²SCAN-D4 against ωB97M-V": {"on_each_member's_sign": {"agree": 4, "disagree": 0}, "on_each_pair's_order": {"agree": 6, "disagree": 0}, "mean_difference": -0.525, "mean_absolute_difference_as_percent_of_the_mean_size": 2.3, "mean_absolute_difference_in_changes_between_members_as_percent_of_their_mean_size": 6.1}, "ωB97M(2) against ωB97M-V": {"on_each_member's_sign": {"agree": 4, "disagree": 0}, "on_each_pair's_order": {"agree": 6, "disagree": 0}, "mean_difference": 1.95, "mean_absolute_difference_as_percent_of_the_mean_size": 3.2, "mean_absolute_difference_in_changes_between_members_as_percent_of_their_mean_size": 2.2}, "CCSD(T) against ωB97M-V": {"on_each_member's_sign": {"agree": 4, "disagree": 0}, "on_each_pair's_order": {"agree": 6, "disagree": 0}, "mean_difference": 6.47, "mean_absolute_difference_as_percent_of_the_mean_size": 10.6, "mean_absolute_difference_in_changes_between_members_as_percent_of_their_mean_size": 9.8}}}, {"quantity": "the length of the bond that breaks, in Å", "methods_and_checks": ["Relaxed in PBE0-D3(BJ), in the DFT code. On 33 measured gas-phase bond lengths, PBE0-D3(BJ) is off by a mean of 0.009 Å (0.5%), and passes the marks that were set beforehand."], "members": [{"member": "TiF4(NH2Me) (Z = F)", "PBE0-D3(BJ)": 2.284}, {"member": "TiCl4(NH2Me) (Z = Cl)", "PBE0-D3(BJ)": 2.279}, {"member": "Ti(NMe2)4(NH2Me) (Z = NMe2, dimethylamido)", "PBE0-D3(BJ)": 2.42}, {"member": "Ti(OMe)4(NH2Me) (Z = OMe, methoxo)", "PBE0-D3(BJ)": 2.287}]}]}